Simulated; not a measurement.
{"formula": "Ca3Co2Te2O12", "space_group": "P1", "property": "band gap", "method": {"name": "HSE06, without phonons or spin–orbit coupling, but for the values that name the coupling", "program": "dft", "known_error": "In our tests on 44 magnetic insulators of 3d metals, HSE06 missed the measured gap, mostly an edge of absorption, by 0.7 eV on average, and was usually too wide."}, "notes": ["Whether the gap is direct is judged in the zone of the magnetic cell, which is twice as large as the crystal's primitive cell and folds its bands.", "Excitations within a partly filled d shell can absorb light far below this gap.", "That is with the moments along c, and is only an estimate, since a magnet's band edges may be other states in the two methods.", "The remaining notes are on the crystal's structure and ground state.", "r²SCAN+U can choose the wrong magnetic order, or give one to a crystal that really has none."], "structure": {"cell": {"a": 5.344, "b": 5.434, "c": 7.742, "alpha": 90.49, "beta": 90.75, "gamma": 92.08}, "sites": [["Ca", "1a", 0, 0, 0], ["Ca", "1a", 0.0143, 0.9097, 0.4969], ["Ca", "1a", 0.4925, 0.4024, 0.4992], ["Co", "1a", 0.511, 0.9481, 0.7592], ["Co", "1a", 1.0006, 0.4518, 0.2353], ["Te", "1a", 0.0101, 0.4568, 0.7534], ["Te", "1a", 0.5072, 0.9412, 0.2426], ["O", "1a", 0.092, 0.432, 0.9894], ["O", "1a", 0.2102, 0.1762, 0.7024], ["O", "1a", 0.2288, 0.1493, 0.2871], ["O", "1a", 0.2912, 0.6621, 0.301], ["O", "1a", 0.2983, 0.6718, 0.6949], ["O", "1a", 0.422, 0.9272, 0.0058], ["O", "1a", 0.5858, 0.9729, 0.4866], ["O", "1a", 0.7213, 0.2338, 0.7829], ["O", "1a", 0.7262, 0.2359, 0.2104], ["O", "1a", 0.8064, 0.7634, 0.2171], ["O", "1a", 0.8291, 0.7509, 0.7801], ["O", "1a", 0.9244, 0.4675, 0.5092]], "relaxed_in": "r²SCAN+U (U = 2.3 eV on Co)", "starting_structure": "a calculated one from the Alexandria database"}, "values": {"band_gap_eV": 2.91, "gap_type": "indirect", "least_direct_gap_eV": 3.02, "band_gap_with_spin_orbit_eV": 2.9, "sizes_of_the_largest_moments_within_atomic_spheres_μB": {"Co": 3.06, "O": 0.19}}, "ground_state": {"method": "r²SCAN+U", "program": "dft", "energy_above_hull_meV_per_atom": 97, "band_gap_eV": 1.67, "band_gap_with_spin_orbit_eV": 1.66, "magnetic_order": "antiferromagnetic", "kind_of_order_is_decided_in_this_method": false}, "notes_on_the_results": {"notes": ["The gap with spin–orbit coupling is HSE06's, less the 0.01 eV that the coupling takes from the gap in r²SCAN+U on this structure."]}, "run_times": {"this_property": ["HSE06 single point (38 atoms, 16 k-points, spin-polarised): 99 s on 16 vCPUs (AMD EPYC)."]}}